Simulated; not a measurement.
{"formula": "CsH2PO4", "space_group": "P2_1", "property": "dielectric response", "method": {"name": "r²SCAN perturbation theory, at 0 K", "program": "dft"}, "notes": ["Any group that turns in the real crystal, and would add to the static permittivity, is held here in one orientation.", "The indices and the reflectance, at normal incidence, hold well below the gap and above the vibrations, and the polarisability is by Clausius and Mossotti's relation. A single permittivity is a mean over directions, and the single index and the reflectance follow from the mean electronic permittivity. The principal indices are listed lowest first, and the birefringence is their spread.", "Tensors have x along a and y in the plane of a and b, and a Born tensor is that of the atom at its site's listed position, with a row for each direction of the field. An element's sites are numbered in the structure's order.", "The listed frequencies are harmonic, at Γ and transverse, with each degenerate set given once. Stability away from Γ wasn't calculated.", "The static permittivity is for a cell that keeps its shape, so it leaves out any part from a piezoelectric strain.", "The remaining notes are on the crystal's structure and ground state.", "The gap in r²SCAN is typically 20 to 30% too narrow, by our tests."], "caution": "Some of these results are doubtful; see the notes after them.", "values": {"static_permittivity": 5.77, "electronic_permittivity": 2.31, "ionic_permittivity": 3.46, "refractive_index": 1.52, "principal_refractive_indices": [1.51, 1.517, 1.535], "birefringence": 0.025, "reflectance_below_the_gap": 0.043, "electronic_polarisability_Å3_per_formula_unit": 8.53, "static_permittivity_tensor": [[5.49, 0, -0.24], [0, 6.23, 0], [-0.24, 0, 5.58]], "electronic_permittivity_tensor": [[2.36, 0, 0], [0, 2.28, 0], [0, 0, 2.3]], "born_charges_e": [{"site": "Cs", "mean": 1.32, "tensor": [[1.28, 0, 0.03], [0, 1.34, 0], [0.03, 0.01, 1.33]]}, {"site": "H1", "mean": 0.82, "tensor": [[1.78, 0.01, 0.24], [-0.01, 0.4, 0], [0.09, 0, 0.3]]}, {"site": "H2", "mean": 0.87, "tensor": [[0.67, -0.28, -0.49], [-0.55, 0.57, 0.67], [-0.7, 0.4, 1.37]]}, {"site": "P", "mean": 3.26, "tensor": [[3.28, -0.01, -0.04], [0, 3.36, -0.07], [0.32, -0.05, 3.13]]}, {"site": "O1", "mean": -1.63, "tensor": [[-2.39, 0.04, -0.52], [0, -1.18, 0.02], [-0.49, 0.03, -1.33]]}, {"site": "O2", "mean": -1.48, "tensor": [[-2.2, 0.03, 0.42], [0.01, -0.9, -0.05], [0.37, -0.06, -1.34]]}, {"site": "O3", "mean": -1.62, "tensor": [[-1.28, 0.01, 0.15], [0.03, -1.81, -0.67], [0.14, -0.56, -1.76]]}, {"site": "O4", "mean": -1.55, "tensor": [[-1.15, -0.03, 0.21], [-0.11, -1.8, 0.75], [0.23, 0.63, -1.69]]}], "infrared_active_frequencies_cm-1": [45, 47, 55, 64, 66, 73, 77, 77, 87, 99, 106, 121, 142, 218, 229, 362, 384, 386, 428, 483, 495, 519, 536, 549, 554, 888, 893, 895, 908, 937, 946, 1005, 1025, 1037, 1076, 1146, 1148, 1223, 1233, 1268, 1313, 2498, 2622, 2944, 2948], "permittivity_that_each_adds": [0.02, 0.01, 0.0, 0.03, 0.17, 0.29, 0.0, 0.62, 0.6, 0.3, 0.05, 0.07, 0.18, 0.08, 0.17, 0.0, 0.03, 0.01, 0.05, 0.1, 0.09, 0.04, 0.0, 0.0, 0.0, 0.0, 0.04, 0.0, 0.01, 0.08, 0.05, 0.02, 0.04, 0.02, 0.05, 0.08, 0.01, 0.02, 0.0, 0.01, 0.0, 0.02, 0.06, 0.05, 0.0], "other_optical_frequencies_cm-1": [], "highest_polar_longitudinal_frequency_cm-1": 3044}, "measured": ["Measured: highest zone-centre phonon 2680 cm⁻¹ (80 K, Raman).", "Measured on CsH2PO4 (P21/m): refractive index 1.508 (at 589 nm, least principal value, optical microscopy).", "Measured on CsH2PO4 (P21/m): refractive index 1.524 (at 589 nm, greatest principal value, optical microscopy).", "Measured on CsH2PO4 (P21/m): static permittivity 6.15 (285 K, at 9.5 GHz)."], "structure": {"cell": {"a": 4.917, "b": 6.312, "c": 7.988, "beta": 108.83}, "sites": [["Cs", "2a", 0.0235, 0, 0.2648], ["H", "2a", 0.1771, 0.4931, 0.3542], ["H", "2a", 0.5146, 0.2337, -0.0284], ["P", "2a", 0.4719, 0.9871, 0.7622], ["O", "2a", 0.1515, 0.9944, 0.6761], ["O", "2a", 0.3923, 0.4956, 0.392], ["O", "2a", 0.4135, 0.2964, 0.1211], ["O", "2a", 0.413, 0.6988, 0.1323]], "relaxed_in": "r²SCAN", "starting_structure": "a measured one, of the deuterated compound, from the Crystallography Open Database"}, "ground_state": {"method": "r²SCAN", "program": "dft", "energy_above_hull_meV_per_atom": 0, "magnetic_order": "none"}, "notes_on_the_results": {"notes": ["Of the 3.46 that the ions add to the mean permittivity, 0.62 comes from the vibration at 77 cm⁻¹ (kinetic energy 41% Cs, 39% O and 19% P), 0.60 from that at 87 cm⁻¹ (41% Cs, 40% O and 17% P) and 0.30 from that at 99 cm⁻¹ (67% O, 21% Cs and 10% P). The lowest vibration that adds 0.1 or more is at 66 cm⁻¹ (69% O and 26% Cs), and adds 0.17. The polar vibrations' mean frequency, weighted by what each adds and taken over inverse squares, is 101 cm⁻¹. That leaves out those under 66 cm⁻¹, which together add only 0.05.", "The lowest optical vibration's kinetic energy is 67% Cs, 22% O and 11% P, and the highest one's 93% H.", "A proton lies in a short hydrogen bond, which harmonic vibrations describe poorly."], "on_the_method": {"known_error": "In our tests against measurements, in r²SCAN, electronic permittivities of main-group and closed-shell compounds were typically 4% too high (65 crystals), and static ones under 20 were 4% off (85, mostly measured at room temperature), but no tested crystal was molecular or hydrogen-bonded."}}, "run_times": {"this_property": ["r²SCAN DFPT Γ-point phonons, permittivity and Born charges with their ground state (16 atoms, 40 k-points, further k-points of its own for the field's response): 33 s on 16 vCPUs (AMD EPYC)."]}}